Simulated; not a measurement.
{"formula": "C8H5NO", "space_group": "P2_1/c", "property": "electric field gradients and quadrupole couplings", "method": {"name": "r²SCAN+rVV10", "program": "dft", "known_error": "In our tests on 74 crystals, 83 quadrupole couplings of various elements lay typically 10% from the measured ones, and within 25% four times in five, though small ones can be far off."}, "notes": ["The gradients are for atoms at rest. Vzz is the tensor's principal value of largest size. A coupling is the size of eQVzz/h, for the isotope's tabulated quadrupole moment Q (Stone, IAEA, INDC(NDS)-0833, 2021). A site's number counts its element's sites in the structure's order.", "Our tests had no ²H, and no ¹⁴N in a molecule. Where water or a CH₃, NH₃ or NH₄ group turns, a measured coupling is an average, and can be far smaller.", "The remaining notes are on the crystal's structure and ground state.", "In a crystal of molecules, the gap in r²SCAN+rVV10 was typically 35 to 45% narrower than by G₀W₀ in our tests."], "structure": {"cell": {"a": 3.67, "b": 15.301, "c": 10.488, "beta": 92.13}, "sites": [["C", "4e", 0.0033, 0.1897, 0.2603], ["C", "4e", 0.0492, 0.0331, 0.2955], ["C", "4e", 0.0744, 0.2192, 0.7974], ["C", "4e", 0.1158, 0.1183, 0.3373], ["C", "4e", 0.1233, 0.5186, 0.323], ["C", "4e", 0.1731, 0.6737, 0.3572], ["C", "4e", 0.2322, 0.5887, 0.3996], ["C", "4e", 0.291, 0.129, 0.4596], ["H", "4e", 0.0705, 0.6705, 0.7632], ["H", "4e", 0.1355, 0.5213, 0.8554], ["H", "4e", 0.175, 0.048, 0.8544], ["H", "4e", 0.2628, 0.7286, 0.4157], ["H", "4e", 0.3677, 0.5782, 0.4918], ["O", "4e", 0.2796, 0.1975, 0.8858], ["N", "4e", 0.4299, 0.1293, 0.5606]], "relaxed_in": "r²SCAN+rVV10", "starting_structure": "a measured one from the Crystallography Open Database"}, "values": {"sites": {"C1": {"Vzz_1e21_V_per_m2": 2.44, "asymmetry": 0.46}, "C2": {"Vzz_1e21_V_per_m2": 3.32, "asymmetry": 0.28}, "C3": {"Vzz_1e21_V_per_m2": 5.24, "asymmetry": 0.23}, "C4": {"Vzz_1e21_V_per_m2": -2.08, "asymmetry": 0.37}, "C5": {"Vzz_1e21_V_per_m2": 3.59, "asymmetry": 0.07}, "C6": {"Vzz_1e21_V_per_m2": 3.8, "asymmetry": 0.12}, "C7": {"Vzz_1e21_V_per_m2": 3.47, "asymmetry": 0.02}, "C8": {"Vzz_1e21_V_per_m2": -3.7, "asymmetry": 0.06}, "H1": {"Vzz_1e21_V_per_m2": 2.44, "asymmetry": 0.06, "isotope": "2H", "quadrupole_coupling_size_MHz": 0.168, "highest_NQR_line_MHz": 0.129}, "H2": {"Vzz_1e21_V_per_m2": 2.77, "asymmetry": 0.08, "isotope": "2H", "quadrupole_coupling_size_MHz": 0.192, "highest_NQR_line_MHz": 0.148}, "H3": {"Vzz_1e21_V_per_m2": 2.72, "asymmetry": 0.06, "isotope": "2H", "quadrupole_coupling_size_MHz": 0.188, "highest_NQR_line_MHz": 0.144}, "H4": {"Vzz_1e21_V_per_m2": 2.77, "asymmetry": 0.05, "isotope": "2H", "quadrupole_coupling_size_MHz": 0.192, "highest_NQR_line_MHz": 0.146}, "H5": {"Vzz_1e21_V_per_m2": 2.87, "asymmetry": 0.04, "isotope": "2H", "quadrupole_coupling_size_MHz": 0.199, "highest_NQR_line_MHz": 0.151}, "O": {"Vzz_1e21_V_per_m2": -17.8, "asymmetry": 0.36, "isotope": "17O", "quadrupole_coupling_size_MHz": 11.0, "highest_NQR_line_MHz": 3.23}, "N": {"Vzz_1e21_V_per_m2": -7.74, "asymmetry": 0.05, "Vzz_axis": "towards a neighbouring C", "isotope": "14N", "quadrupole_coupling_size_MHz": 3.83, "highest_NQR_line_MHz": 2.92}}}, "ground_state": {"method": "r²SCAN+rVV10", "program": "dft", "energy_above_hull_meV_per_atom": 297, "magnetic_order": "none"}, "notes_on_the_results": {"notes": ["Among the atoms of N, Vzz lies along 2 different directions.", "By Löwdin's projections, N's p orbital along the axis of Vzz holds 1.49 electrons, and the two across it 1.12 each on average. These counts move charge from anions to cations, so they compare only between sites with like neighbours, and to about 0.03 electron. In our tests such counts followed large changes of a gradient, but not always those of about 10%.", "The remaining notes are on the crystal's structure and ground state.", "Its volume ends 7% smaller than in the measured structure from which it began. The calculation leaves out thermal and zero-point expansion."]}, "run_times": {"this_property": ["r²SCAN+rVV10 single point with electric field gradients (60 atoms, 72 k-points): 19 s on 16 vCPUs (AMD EPYC).", "r²SCAN+rVV10 single point (60 atoms, 72 k-points): 31 s on 16 vCPUs (AMD EPYC).", "Together these used 13 vCPU-minutes."]}}